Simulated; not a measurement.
{"formula": "GeTe", "space_group": "R3m", "property": "point defect", "of": {"defect": "interstitial F"}, "method": {"name": "r²SCAN+rVV10 supercell at one k-point, searched from several starting structures in PBEsol, corrected for its size, and set against HSE06's band edges, with the energies of the states that are stable or nearly so from a larger supercell of 100 atoms", "program": "VASP 6.6.1, with our DFT code for the band edges and the permittivity, and pydefect 0.10.1 for the correction", "known_error": "This sort of defect wasn't checked systematically, but donors' levels deeper than 0.1 eV were 0.4 eV from measured ones on average, and anion vacancies' 0.6 eV; formation energies were 0.5 eV off for Schottky and Frenkel pairs, nearly all in halides, and a like calculation of neutral oxygen vacancies was 0.8 eV off; those tests had no larger supercell. This method failed a later check on impurities in Ge, which was that check's only host with a gap under 1 eV. It missed 7 of 21 measured levels, and we allowed at most a fifth. With each missed one put at a band edge, it was off by 24% of the gap on average, and a guess of mid-gap by 23%. That leaves out 9 more, which it hadn't settled or hadn't been run for."}, "notes": ["Charges from +1 to −1 were calculated, in a supercell of 50 atoms whose images lie 10.8 Å apart. There, at one mean-value k-point, away from Γ, VASP relaxed nine defect structures with PBEsol, and then, with r²SCAN+rVV10, the best at each charge that the defect held. A relaxation stops, often at its first step in the second functional, once it is predicted to gain under 4 meV more in the first or 8 meV in the second, and that gain is counted. One that runs out of steps may have up to 50 meV left. The size correction (after Kumagai and Oba) uses a static permittivity of 39 to 104 by axis.", "F₂ is taken as no richer than at 1000 K and 1 bar, and all else is at 0 K.", "The remaining notes are on the crystal's structure and ground state.", "A real form can lie above another if it is made at high pressure or temperature. DFT can also misrank two forms, as r²SCAN puts rutile above anatase, and hcp Co above bcc.", "Without spin–orbit coupling, a narrow gap in r²SCAN+rVV10 of a compound of Sb, Te, Hg or Tl can be too wide as well as too narrow."], "caution": "Some of these results are doubtful; see the notes after them.", "values": {"host_band_gap_eV": 0.73, "stable_charges": [1, -1], "further_charges_may_be_stable": true, "transition_levels": [{"charges": "+1/-1", "above_valence_band_eV": 0.01, "below_conduction_band_eV": 0.72}], "formation_energy_with_fermi_level_at_valence_band_top_eV": {"+1": 1.39, "-1": 1.41}, "formation_energy_with_fermi_level_in_mid_gap_eV": 1.05, "growth_for_these_energies": {"favours_the_defect": "most", "chemical_potentials_from_elements_at_0_K_eV": {"F": -3.3}, "in_equilibrium_with": ["elemental Te", "solid Ge₃F₈ from the Materials Project"]}}, "structure": {"cell": {"a": 4.172, "c": 10.81}, "sites": [["Ge", "3a", 0, 0, 0], ["Te", "3a", 0, 0, 0.4677]], "relaxed_in": "r²SCAN+rVV10", "starting_structure": "a calculated one from the Materials Project"}, "ground_state": {"method": "r²SCAN+rVV10", "program": "our DFT code", "energy_above_hull_meV_per_atom": 24, "magnetic_order": "none"}, "notes_on_the_results": {"notes": ["Aligned by the mean electrostatic potential, HSE06's valence-band top lies 0.09 eV below r²SCAN+rVV10's, and its conduction-band bottom 0.12 eV above r²SCAN+rVV10's, whose gap is 0.52 eV with the supercell's settings. These values leave out spin–orbit coupling, which narrows the ground state's gap by 0.08 eV. Unless it is said below, a deep level stays put while those edges move, so its depth changes by that edge's shift.", "With r²SCAN+rVV10, VASP also relaxed the states that are stable or nearly so in a larger supercell, of 100 atoms whose images lie 14.0 Å apart, and corrected them likewise. That changed their energies by +0.06 eV at +1, 0.00 eV at 0 and −0.09 eV at −1. The results include those changes, while the structures and any other state's energy are the first cell's. Counting from the valence-band top, the first cell alone gave (+1/−1) at 0.09 eV.", "The level (+1/−1) takes more than one electron at once, but there the charge 0 lies 0.01 eV higher by a hydrogen-like estimate, so near that a negative U isn't shown.", "At a charge of −1, it has 3 Ge at 2.22 to 2.37 Å. At a charge of +1, it has 1 Ge at 1.91 Å and 1 Te at 2.26 Å, and one Te atom has moved 0.9 Å away from it.", "From its element at 0 K, whatever else that would form, it costs 3.30 eV less.", "The level (+1/−1) lies so near the valence-band top that the charge +1 may not be stable. Only its likeliest places were calculated, so a lower one may have been missed. Only the nearest neighbours are listed, so longer bonds may be left out.", "The functionals r²SCAN+rVV10 and HSE06 agree that this defect can turn positive (a donor level) or negative (an acceptor level), and that it is stable at a charge of +1 and −1. A level counts here however deep it is, and needn't dope the crystal. Further charges may be stable in r²SCAN+rVV10. The one level that can be compared is (+1/−1): r²SCAN+rVV10 and HSE06 put it 1% and 21% of the way up their gaps, and differ by 20% of the gap. These results aren't independent: the hybrid starts from r²SCAN+rVV10's structures and spins and tries no other charge, and r²SCAN+rVV10 takes HSE06's band edges. The defect wasn't calculated in DD-RSH-CAM.", "Across a series of dopants between the atoms in this crystal, r²SCAN+rVV10 and HSE06 agree on the trend of the levels that both give as values. Among 9 dopants, 19 pairs of those levels have the same charges and lie at least 5% of the gap apart in some functional, and both put 19 of these pairs in the same order. That leaves out any level that one of them doesn't settle, on which they may agree less. On whether a dopant can turn positive, negative, both or neither anywhere in the gap, they agree for 14 of the 17 whose stable charges both give. DD-RSH-CAM has too few of those levels to be compared.", "The remaining notes are on the crystal's structure and ground state.", "The crystal lies 24 meV per atom above another structure of this formula, one from Alexandria in space group R-3m, whose strongest bonds, judged by their lengths, form layers."]}, "run_times": {"this_property": ["Our DFT code, r²SCAN single point, 2 runs (2 atoms): 4 s (9×9×9 k-mesh) and 7 s (196 k-points) on 4 vCPUs (Intel Xeon).", "Our DFT code, r²SCAN single point with band energies, 4 runs (2 atoms): from 4 s (432 k-points, bands at 45 k-points) to 12 s (432 k-points, bands at 249 k-points) on 4 vCPUs, summing to 24 s.", "Our DFT code, HSE06 single point with band energies (2 atoms, 7×7×7 k-mesh, bands at 8 k-points): 24 s on 16 vCPUs (AMD EPYC).", "Our DFT code, r²SCAN DFPT Γ-point phonons, permittivity and Born charges with their ground state (2 atoms, 9×9×9 k-mesh, 18×18×18 k-mesh for the density and further k-points of its own for the field's response): 2.0 min on 4 vCPUs (AMD EPYC).", "pydefect, finite-size charge corrections, 11 runs: 2 to 4 s each on 4 vCPUs (AMD EPYC), summing to 34 s.", "Its runs, timed or not, include those on the perfect crystal, and any on an element, but not those behind its hull of competing phases."]}}